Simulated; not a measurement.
{"formula": "AgFe2I6Cl2", "space_group": "P-3", "property": "orbital make-up of the electronic states", "method": {"name": "r²SCAN+U+rVV10 (U = 2.5 eV on Fe), with Löwdin's projections of the states", "program": "our DFT code", "known_error": "In our tests on eleven compounds of Cr to Ni, VASP's U, which acts on other orbitals than our DFT code's, gave the d states 1 to 9 points more of the valence edge, in one made the lowest empty state another band's, and moved the d states' centre up by up to 0.4 eV and the anion's p down by up to 0.6 in the five where those were compared, while another choice of orbitals often changes a share by 10 to 60% of itself."}, "notes": ["Our DFT code projects the states on free atoms' orbitals, made orthogonal by Löwdin's method, and our own script averages over energy, so counts and shares are approximate.", "A shell's centre is the mean energy of the middle 80% of its filled states, over all its element's atoms, and its marks are the means around their 10% and 90% points. Its count includes its share of the bonds, so a formally empty shell has one too.", "Energies are from the Fermi level, and states are counted down to −12 eV, or −17 for I 5p and Cl 3p. A shell may have gaps between its marks, so its centre is a mean and needn't be a level. Weight in a distant band can pull a mark far out, and the centre too.", "The U lowers the filled states of the shell that it acts on and raises the empty ones, so these figures depend on its size.", "Densities of states are of both spins, and are converged to about 5%, except beside narrow peaks and in dips. Those at the Fermi level are averaged over about 0.1 eV, so beside a steep edge they take in its tail.", "The rest of the states lies in shells that aren't named, such as most elements' outer s, or in no orbital, as between the atoms. Most metals' empty p shells aren't projected on, so their neighbours' counts and shares take in part of that weight.", "These states are calculated without spin–orbit coupling, which would split I 5p.", "The remaining notes are on the crystal's structure and ground state.", "r²SCAN+U+rVV10 can choose the wrong magnetic order, or give one to a crystal that really has none."], "caution": "The crystal's structure or ground state is in some doubt; see the notes after the results.", "structure": {"cell": {"a": 7.066, "c": 9.573}, "sites": [["Ag", "1a", 0, 0, 0], ["Fe", "2d", "1/3", "2/3", 0.2722], ["I", "6g", 0.0137, 0.3399, 0.8173], ["Cl", "2d", "1/3", "2/3", 0.4968]], "relaxed_in": "r²SCAN+U+rVV10 (U = 2.5 eV on Fe)", "starting_structure": "a calculated one from the Alexandria database"}, "values": {"filled_shells": {"Ag 4d": {"electrons_per_atom": 9.8, "centre_eV": -3.6, "lower_mark_eV": -4.3, "upper_mark_eV": -1.9}, "Fe 3d": {"electrons_per_atom": 6.0, "centre_eV": -5.79, "lower_mark_eV": -6.6, "upper_mark_eV": -1.7}, "I 5p": {"electrons_per_atom": 5.3, "centre_eV": -1.83, "lower_mark_eV": -3.9, "upper_mark_eV": -0.5}, "Cl 3p": {"electrons_per_atom": 5.5, "centre_eV": -2.33, "lower_mark_eV": -4.1, "upper_mark_eV": -1.2}}, "states_at_the_fermi_level_per_eV_per_atom": 0.4, "mean_states_per_eV_per_atom_in_ranges_from_the_fermi_level": {"−1.5 to 0 eV": 1.11, "−0.3 to 0 eV": 0.46, "0 to 0.3 eV": 0.3, "0 to 1.5 eV": 0.28}, "shares_at_the_fermi_level_percent": {"I 5p": 79, "Ag 4d": 13, "Cl 3p": 4, "Fe 3d": 2, "the rest": 1}, "states_at_the_fermi_level_per_eV_per_atom_of_its_element": {"Ag 4d": 0.59, "Fe 3d": 0.035, "I 5p": 0.58, "Cl 3p": 0.096}}, "ground_state": {"method": "r²SCAN+U+rVV10", "program": "our DFT code", "energy_above_hull_meV_per_atom": 170, "magnetic_order": "ferromagnetic", "kind_of_order_is_decided_in_this_method": false}, "notes_on_the_results": {"notes": ["Within 1.5 eV of the Fermi level the density of states, per eV and atom and averaged over about 0.1 eV, is highest (1.59) at −0.75 eV. It stays above half of that from −2.98 to −0.28 eV, which reaches beyond those 1.5 eV. Unaveraged, it is under 0.002, as in a gap or a very light band, from about +0.21 to +1.16 eV.", "The remaining notes are on the crystal's structure and ground state.", "The magnetic order is undecided, since the lowest states are too close to rank with confidence.", "The Fe ions lie on a symmetry axis and, by a rough count from the net moment, may have their d level partly filled. Uniform strains that split it led to no clearly lower state, but no run started from a Jahn–Teller distortion that alternates from ion to ion. So r²SCAN+U+rVV10 could have missed a gap that needs such a distortion, or an order of the orbitals or charges.", "The electrons with a U may settle in several states, and this is the lowest that a search found in this cell.", "The ground state's Fermi level lies about 0.2 eV below a gap of about 1.0 eV, with 1 hole between them for every 11 atoms.", "The crystal comes out as a metal with its U, which suits insulators: a U favours moments, and an order of charges or orbitals that would open a gap can be missed."]}, "run_times": {"this_property": ["Our DFT code, r²SCAN+U+rVV10 single point with density of states (11 atoms, 144 k-points, 847-point k-mesh for the density of states, spin-polarised): 2.2 min on 16 vCPUs (Intel Xeon)."]}}